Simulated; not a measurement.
{"formula": "YGaSi", "space_group": "Imma", "property": "plasma frequency and Fermi velocity", "method": {"name": "r²SCAN", "program": "The DFT code and BoltzTraP2 26.3.1", "known_error": "In our tests on 28 metals, its plasma frequencies missed the measured ones by 13% in the median and were mostly too high, most of all in the magnets Fe and FeSn, at 1.7 and 2.6 times the measured."}, "notes": ["The sums over the Fermi surface are at 300 K, without spin–orbit coupling. The plasma frequency is Drude's, unscreened. All electrons are taken to have one mean free path λ, which isn't calculated. Correlations that make electrons heavier are left out."], "caution": "Some of these results are doubtful; see the notes after them.", "structure": {"cell": {"a": 4.116, "b": 4.138, "c": 13.954}, "sites": [["Y", "4e", 0, 0.25, 0.1315], ["Ga", "4e", 0, 0.25, 0.5416], ["Si", "4e", 0, 0.25, 0.7096]], "relaxed_in": "r²SCAN", "starting_structure": "a calculated one from the Alexandria database"}, "values": {"plasma_frequency_eV": 2.98, "rms_fermi_velocity_1e5_m_per_s": 6.35, "resistivity_times_mean_free_path_1e-16_ohm_m2": 37.2, "lowest_plasma_frequency_eV": 2.68, "highest_plasma_frequency_eV": 3.36, "resistivity_times_mean_free_path_along_best_axis_1e-16_ohm_m2": 32.4, "resistivity_times_mean_free_path_along_worst_axis_1e-16_ohm_m2": 42.5}, "ground_state": {"method": "r²SCAN", "program": "dft", "energy_above_hull_meV_per_atom": 0, "magnetic_order": "none"}, "notes_on_the_results": {"notes": ["The plasma frequency is 3.36 eV along a, 2.86 along c and 2.68 along b, with a root mean square of 2.98. On their own k-mesh, these sums have 0.17 states per eV and atom at the Fermi level.", "The resistivity times λ is 32.4 × 10⁻¹⁶ Ω m² along a, 37.9 along c and 42.5 along b, with a harmonic mean of 37.2.", "A check of the slopes at some points suggests that the interpolation makes the plasma frequency about 4% too low.", "The remaining notes are on the crystal's structure and ground state.", "The crystal's relaxation began in space group C2/m with 6 atoms in the primitive cell, and ended within 0.03 Å of the higher symmetry of space group Imma."]}, "run_times": {"this_property": ["r²SCAN single point with band energies, 13 runs (6 atoms, 392 k-points): from 7 s (bands at 202 k-points) to 26 s (bands at 2,671 k-points) on 16 vCPUs (AMD EPYC), summing to 3.3 min.", "BoltzTraP2, band interpolation and Boltzmann transport, 3 runs (6 atoms): from 5 s (3 bands, 202 irreducible k-points) to 15 s (4 bands, 1,404 irreducible k-points) on 4 vCPUs (AMD EPYC), summing to 26 s.", "BoltzTraP2, band interpolation and Boltzmann transport, 2 runs (6 atoms, 4 bands): 32 s (3,554 irreducible k-points) and 7.5 min (10,686 irreducible k-points) on 32 vCPUs.", "Together these used 5.2 vCPU-hours."]}}